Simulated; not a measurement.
{"formula": "AgP15", "space_group": "P-1", "property": "surface energy and band edges", "of": {"face": "(1 -1 0)", "termination": "AgP3, with 2 P at 0.43 Å beneath it as cut"}, "method": {"name": "r²SCAN+rVV10 on a slab, with HSE06 for the band edges that are marked so", "program": "dft", "known_error": "In our tests on ten faces, ionisation energies were on average 0.4 eV off in HSE06 and 0.8 in r²SCAN, and up to 1.1 and 1.7 too low (MgO), and seven faces' affinities 0.3 and 0.4 eV off on average, and up to 0.9 and 1.2; the surface energy is untested."}, "notes": ["Layers, chains or molecules can stay where the learned potential left them, with forces under the limit, so the outer atoms' moves are unsure.", "The cut breaks 1.9 Ag–P (2.53 Å) bonds per nm², for the two new faces together.", "The slab is bare and stoichiometric. A learned potential (PET-OMat) chose its cut and starting positions, from which r²SCAN+rVV10 relaxed it, with its middle held. A reconstruction may have been missed.", "The remaining notes are on the crystal's structure and ground state.", "The gap in r²SCAN+rVV10 is typically 20 to 30% too narrow, by our tests."], "structure": {"cell": {"a": 6.986, "b": 8.995, "c": 11.19, "alpha": 100.17, "beta": 99.13, "gamma": 106.04}, "sites": [["Ag", "2i", 0.1678, 0.2753, 0.5006], ["P", "2i", 0.0398, 0.8372, 0.3475], ["P", "2i", 0.0568, 0.4526, 0.2275], ["P", "2i", 0.1099, 0.2362, 0.8538], ["P", "2i", 0.1206, 0.6518, 0.6434], ["P", "2i", 0.1682, 0.8271, 0.0722], ["P", "2i", 0.1813, 0.4949, 0.9027], ["P", "2i", 0.1966, 0.0772, 0.1479], ["P", "2i", 0.2447, 0.6856, 0.3464], ["P", "2i", 0.2684, 0.0797, 0.3506], ["P", "2i", 0.2797, 0.8825, 0.7758], ["P", "2i", 0.3668, 0.5487, 0.6286], ["P", "2i", 0.4112, 0.7758, 0.2101], ["P", "2i", 0.4591, 0.5674, 0.8263], ["P", "2i", 0.449, 0.9979, 0.651], ["P", "2i", 0.4857, 0.177, 0.095]], "relaxed_in": "r²SCAN+rVV10", "starting_structure": "a calculated one from the Materials Project", "slab": {"atoms": 96, "thickness_A": 18.6, "surface_cell": {"a": 9.75, "b": 11.19, "gamma": 106.1}}}, "values": {"surface_energy_J_per_m2": 0.24, "ionisation_energy_eV": 5.15, "electron_affinity_eV": 3.99, "ionisation_energy_hse06_eV": 5.37, "electron_affinity_hse06_eV": 3.72, "gap_at_face_eV": 1.16, "tensile_surface_stress_averaged_over_directions_N_per_m": -0.3, "outer_atoms_move_out_from_slab_middle_A": {"P": 0.08, "Ag": -0.59}}, "ground_state": {"method": "r²SCAN+rVV10", "program": "dft", "energy_above_hull_meV_per_atom": 6, "magnetic_order": "none"}, "notes_on_the_results": {"notes": ["Another cut of this face gives 0.24 J/m²."]}, "run_times": {"this_property": ["The learned potential PET-OMat, first guess at the structure, which DFT may not use (32 atoms): 14 s on 4 vCPUs (AMD EPYC).", "The learned potential PET-OMat, screening and relaxations of candidate slabs, 4 runs: from 15 s (at most 200 atoms) to 8.6 min (at most 128 atoms, 14 faces) on 16 vCPUs, summing to 14 min.", "r²SCAN+rVV10 relaxation in a fixed cell, 8 runs (cell with vacuum): from 40 s (64 atoms, 6 k-points, 7 steps) to 85 s (96 atoms, 4 k-points, 7 steps) on 16 vCPUs (AMD EPYC), summing to 7.8 min.", "r²SCAN+rVV10 relaxation in a fixed cell (64 atoms, 4 k-points, cell with vacuum, 6 steps): 4 s on one H100 GPU.", "r²SCAN+rVV10 single point, 13 runs (cell with vacuum): from 14 s (64 atoms, 2 k-points) to 38 s (96 atoms, 6 k-points) on 16 vCPUs (AMD EPYC), summing to 5.2 min.", "r²SCAN+rVV10 single point, 3 runs (32 atoms): from 33 s (3×3×3 k-mesh) to 49 s (24 k-points) on 4 vCPUs (Intel Xeon), summing to 1.9 min.", "r²SCAN+rVV10 single point with band energies, 6 runs: from 8 s (32 atoms, 18 k-points, bands at 1 k-point) to 90 s (96 atoms, 6 k-points, bands at 14 k-points, cell with vacuum) on 16 vCPUs (AMD EPYC), summing to 5.8 min.", "HSE06 single point with band energies (32 atoms, 18 k-points, bands at 4 k-points): 30 s on 32 vCPUs (AMD EPYC).", "HSE06 single point (64 atoms, 4 k-points, cell with vacuum): 24 min on 32 vCPUs (AMD EPYC).", "HSE06 single point, 3 runs (64 atoms, cell with vacuum): from 13 min (2 k-points) to 72 min (4 k-points) on 16 vCPUs (AMD EPYC), summing to 2.1 h.", "Together these used 55 vCPU-hours and 4 s of an H100.", "These runs were for 5 cuts of its faces together."]}}